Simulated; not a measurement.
{"formula": "YbIrF6", "space_group": "Fm-3m", "property": "a calculation that gave no result", "of": {"calculation": "an absorption spectrum", "settings": {"gap": "HSE06", "wavelength": 589, "thickness": 500}}, "method": {"name": "an absorption spectrum, for the crystal as relaxed in r²SCAN", "program": "dft"}, "notes": ["The remaining notes are on the crystal's structure and ground state.", "r²SCAN binds trivalent Yb too weakly, by about 0.6 eV for each Yb atom beyond its usual error, and divalent YbCl₂ by 0.4, in our tests against measurement. It also puts Yb's filled 4f levels too high, which narrows the gap of a compound of divalent Yb or closes it.", "The ground state's two gaps alone don't show whether spin–orbit coupling has inverted the bands.", "Beside the open 4f shell of trivalent Ce, Eu or Yb, the gap in r²SCAN usually opens at the 4f levels, and was 4 to 8 times too narrow in our tests on five oxides.", "r²SCAN can choose the wrong magnetic order, or give one to a crystal that really has none."], "caution": "The crystal's structure or ground state is in some doubt; see the notes after the results.", "structure": {"cell": {"a": 8.28}, "sites": [["Yb", "4a", 0, 0, 0], ["Ir", "4b", 0.5, 0.5, 0.5], ["F", "24e", 0.2599, 0, 0]], "relaxed_in": "r²SCAN", "starting_structure": "a calculated one from the Alexandria database"}, "ground_state": {"method": "r²SCAN", "program": "dft", "energy_above_hull_meV_per_atom": 60, "magnetic_order": "ferromagnetic", "kind_of_order_is_decided_in_this_method": false}, "notes_on_the_results": {"notes": ["It stopped with an error.", "The remaining notes are on the crystal's structure and ground state.", "The magnetic order is undecided, since the lowest states are too close to rank with confidence.", "A distortion to a lower symmetry strains the crystal by up to 0.5% and shifts atoms by up to 0.01 Å, which is averaged out in the structure that is given."]}, "run_times": {"this_calculation": ["r²SCAN single point with independent-particle optics, stopped by an error, 3 runs (8 atoms, 9×9×9 k-mesh, 39 empty bands, spin-polarised): 49 s to 3.0 min each on 16 vCPUs (Intel Xeon), summing to 5.0 min.", "r²SCAN single point with independent-particle optics (8 atoms, 9×9×9 k-mesh, 1 k-point for the optics, 21 empty bands, spin-polarised): 38 s on 16 vCPUs (Intel Xeon).", "Together these used 91 vCPU-minutes."]}}